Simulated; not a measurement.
{"material": "amorphous SiO₂/largely crystalline HfO₂ with an oxide layer of P, at 3.6×10¹⁴ cations/cm²", "family": "thinner and thicker dipole layers between amorphous silica and largely crystalline hafnia", "design": {"dopant": "P", "codopant": null, "share": 50, "cations": 4}, "added_cations_1e14_per_cm2": {"P": 3.63}, "method": "Learned potentials made this structure. NEP89 quenched the two films, and PET-MAD relaxed them, and then, with every mass set to 25 u, melted the middle of the stack at 5000 K, held it at 3200 K for 4.5 ps, cooled it to 1400 K in 9 ps and then to 100 K, and relaxed it. r²SCAN at 500 eV (PAW, Γ point, dipole correction) then relaxed it for up to 12 steps, towards 0.12 eV/Å. Atoms tagged 0 stayed where the potentials put them, and those tagged 2 moved as one body. The undoped stacks' and crystalline oxides' values were calculated beforehand in the DFT code, with the same PAW files. A threshold shift is the vacuum step of a blank, which is the same stack with a layer of HfO₂, less this stack's. In trials with P alone, at eight cations a cell, no chain of bonds joined the silica to the hafnia in 3 of 16 cells. The shift of such a cell is that of two separate faces with the oxide between them, and not of a bonded gate stack. The blank's layer has as many cations as this one. What HSE06 adds to the blank is taken from a blank with eight. No cell was tested for whether bonds still join the silica to the hafnia.", "check_against_measurements": "At this dose the method failed its check. With La, Al and Y, mean shifts from the blank were 0.165 V off, where predicting no shift gives 0.166, though the three came out in the measured order. From the stack with no layer, which wasn't the check's zero, they were 0.05 V off. The measured values were interpolated or scaled from other doses, and the other elements and quantities are unchecked at this one. No measured shift was compared for P.", "limits": "There is no silicon channel, gate metal or fixed charge, and the layer was put at the interface by hand. The potentials have no explicit long-range electrostatics. PET-MAD's energies favour large dipoles more than r²SCAN's do, so it probably exaggerates differences between layers. The slab's free faces can set its gap. The melt's height is fixed by an assumed volume for each oxide, which the added thickness mostly repeats.", "note": "This is one small glass. Its step scatters from glass to glass by 0.6 to 1.2 V, depending on the layer, so only the mean of many is a prediction. A state's shares are as the DFT code divides it among the atoms, and another division would give other shares.", "zero_of_the_shifts": "The blank only adds HfO₂ to HfO₂, which should shift nothing, yet its vacuum step lies 0.21 ± 0.05 V from that of the stack with no layer, for an unknown cause. So the zero of these shifts is unsure by about that much, and those from the blank were mostly more negative than the measured ones.", "threshold_shift_of_all_cells_V": {"mean": -0.43, "standard_error": 0.091, "cells": 123, "mean_from_the_stack_with_no_layer": -0.207}, "r2SCAN": {"vacuum_step_hafnia_less_silica_eV": -1.113, "slab_gap_eV": 4.085, "highest_filled_state_shares": {"Si": 0.0, "O": 0.95, "Hf": 0.05, "P": 0.0}, "lowest_empty_state_shares": {"Si": 0.0, "O": 0.44, "Hf": 0.56, "P": 0.0}, "threshold_shift_V": -0.288, "largest_force_left_eV_per_angstrom": 0.114, "dopants": {"P": {"effective_coordination_number": 3.93, "oxygen_bond_angstrom": 1.537, "share_of_its_oxygens_on_Si": 0.25, "share_of_its_oxygens_on_Hf": 0.69}}, "Si_O_Si_bridges": 44, "oxygens_on_one_Si": 8, "O_O_bonds": 0}, "structure_from_the_learned_potentials": {"cell_angstrom": [10.5, 10.5, 29.0], "elements": "Si O O Si Si Si Si O O Si Si O Si O O O O O O Si O O Si O O O O Si O Si O Si O O O O O O Si O O O Si O Si O Si Si O Si O Si Si O O Si O O O O O O O Si O Si O O O O O O O O O Hf Hf Hf O O O Hf O Hf O Hf O Hf Hf Hf O O O Hf O O Hf Hf O O Hf Hf O O O Hf O O Hf O O Hf O O O O O Hf Hf O O Hf O O Hf O O Hf Hf O O O O O O O O O O O Hf O O O O O P O P O P O O O O O O P", "tags": "00011000001101010111011001100101111101110100111110001101111001001010101012121222221222212211211211212121112211121121212211221222211121121121112211111111111111", "positions_angstrom": [[0.76, 0.581, 6.134], [4.452, 4.374, 8.3], [8.65, 3.185, 7.023], [4.632, 4.304, 11.984], [9.614, 4.952, 10.688], [4.683, 7.5, 6.833], [5.706, 1.906, 6.226], [0.191, 9.733, 6.84], [2.17, 0.05, 5.481], [8.631, 1.666, 6.434], [6.964, 7.81, 13.646], [4.814, 7.77, 10.55], [9.533, 9.768, 7.983], [1.093, 4.14, 13.915], [4.379, 6.017, 6.22], [10.242, 3.933, 11.778], [1.183, 1.844, 7.059], [1.447, 0.452, 11.174], [8.085, 5.053, 11.149], [7.866, 10.237, 12.506], [5.341, 3.475, 5.962], [5.633, 10.014, 9.415], [6.92, 6.141, 10.968], [3.704, 10.429, 7.736], [3.813, 7.754, 8.189], [3.934, 9.854, 11.565], [10.454, 6.336, 10.635], [9.352, 4.511, 7.627], [2.787, 3.875, 6.323], [2.16, 5.372, 13.667], [4.206, 8.718, 5.843], [10.081, 3.957, 13.375], [10.239, 9.899, 9.439], [7.393, 1.129, 13.247], [5.257, 8.675, 16.607], [6.582, 9.734, 11.658], [7.197, 1.58, 5.683], [5.398, 7.904, 13.963], [3.295, 4.237, 9.431], [7.18, 7.14, 12.202], [8.646, 0.603, 7.676], [3.711, 3.616, 10.841], [1.56, 3.396, 7.27], [2.054, 3.38, 8.816], [3.475, 7.31, 9.706], [2.338, 5.981, 15.161], [1.014, 7.322, 11.374], [3.062, 0.718, 11.336], [2.151, 7.964, 10.382], [7.62, 7.162, 7.982], [9.89, 1.242, 5.44], [4.726, 0.668, 8.766], [5.262, 9.312, 10.833], [3.389, 1.537, 12.677], [8.622, 8.436, 7.979], [0.08, 10.068, 11.014], [7.149, 6.833, 9.509], [3.756, 1.266, 9.932], [5.593, 3.272, 12.712], [9.582, 4.357, 9.223], [0.354, 4.46, 6.991], [0.223, 8.656, 11.802], [4.675, 0.869, 5.506], [4.265, 4.461, 6.675], [9.209, 0.15, 11.715], [3.661, 10.243, 6.111], [2.972, 5.782, 9.77], [8.454, 5.859, 7.398], [1.56, 6.514, 12.668], [5.608, 1.663, 7.843], [5.52, 5.383, 11.166], [6.298, 7.531, 7.095], [8.05, 4.39, 18.661], [6.704, 1.677, 23.557], [10.497, 1.65, 19.874], [5.266, 1.676, 22.031], [1.25, 5.623, 17.033], [0.021, 5.171, 22.027], [6.378, 10.424, 21.744], [9.149, 5.17, 23.495], [3.852, 6.931, 21.552], [0.016, 1.675, 22.028], [7.728, 6.996, 14.873], [5.264, 8.677, 22.037], [3.85, 10.429, 21.549], [7.851, 10.424, 23.129], [9.11, 3.415, 21.544], [1.839, 7.236, 19.644], [7.854, 6.923, 23.13], [7.855, 3.42, 23.127], [0.336, 3.934, 17.552], [3.61, 5.002, 13.056], [3.893, 8.681, 23.509], [4.944, 1.793, 13.902], [4.943, 5.88, 16.019], [9.104, 6.925, 21.545], [4.094, 10.462, 19.368], [7.388, 0.019, 19.332], [1.452, 8.676, 23.556], [6.159, 5.219, 20.032], [2.601, 6.925, 23.134], [6.405, 3.289, 19.369], [6.387, 3.424, 21.736], [1.357, 10.033, 17.308], [0.354, 7.081, 18.172], [9.753, 3.382, 19.106], [1.138, 3.423, 21.736], [6.71, 5.172, 23.557], [5.679, 4.083, 15.994], [5.499, 1.483, 19.906], [0.266, 8.532, 15.78], [2.603, 3.423, 23.13], [4.236, 3.016, 15.157], [2.798, 8.898, 19.452], [1.13, 6.925, 21.743], [5.773, 9.233, 19.774], [1.128, 10.426, 21.743], [9.461, 8.245, 17.407], [2.599, 10.426, 23.133], [9.145, 8.675, 23.5], [9.14, 9.879, 18.48], [4.088, 7.517, 15.462], [3.894, 1.676, 23.506], [3.859, 3.422, 21.548], [8.014, 6.074, 19.775], [6.379, 6.926, 21.746], [1.458, 5.173, 23.556], [0.015, 8.676, 22.029], [5.27, 5.173, 22.033], [7.972, 1.964, 19.246], [5.422, 3.398, 17.744], [0.322, 8.649, 20.031], [9.101, 10.426, 21.542], [10.049, 5.208, 19.987], [2.439, 7.766, 16.926], [6.705, 8.674, 23.56], [2.503, 1.075, 19.461], [2.415, 5.661, 18.598], [1.452, 1.679, 23.558], [4.234, 0.304, 17.374], [0.942, 10.471, 19.265], [7.972, 7.326, 18.336], [3.898, 5.174, 23.502], [9.144, 1.67, 23.502], [9.221, 5.277, 13.886], [7.941, 9.113, 13.657], [5.418, 10.207, 16.614], [8.731, 0.825, 15.47], [1.678, 8.962, 16.228], [7.689, 4.738, 15.849], [8.582, 5.759, 15.231], [5.449, 0.226, 15.181], [6.693, 0.035, 17.427], [9.216, 2.715, 13.924], [6.862, 2.554, 15.014], [9.691, 6.211, 16.162], [2.649, 9.258, 15.094], [8.107, 1.774, 14.556]]}, "structure_after_r2SCAN": {"cell_angstrom": [10.5, 10.5, 29.0], "elements": "Si O O Si Si Si Si O O Si Si O Si O O O O O O Si O O Si O O O O Si O Si O Si O O O O O O Si O O O Si O Si O Si Si O Si O Si Si O O Si O O O O O O O Si O Si O O O O O O O O O Hf Hf Hf O O O Hf O Hf O Hf O Hf Hf Hf O O O Hf O O Hf Hf O O Hf Hf O O O Hf O O Hf O O Hf O O O O O Hf Hf O O Hf O O Hf O O Hf Hf O O O O O O O O O O O Hf O O O O O P O P O P O O O O O O P", "tags": "00011000001101010111011001100101111101110100111110001101111001001010101012121222221222212211211211212121112211121121212211221222211121121121112211111111111111", "positions_angstrom": [[0.76, 0.581, 6.134], [4.452, 4.374, 8.3], [8.65, 3.185, 7.023], [4.703, 4.351, 11.966], [9.702, 5.01, 10.669], [4.683, 7.5, 6.833], [5.706, 1.906, 6.226], [0.191, 9.733, 6.84], [2.17, 0.05, 5.481], [8.631, 1.666, 6.434], [7.112, 7.965, 13.547], [4.848, 7.803, 10.566], [9.533, 9.768, 7.983], [1.292, 4.338, 13.949], [4.379, 6.017, 6.22], [10.424, 4.074, 11.778], [1.183, 1.844, 7.059], [1.527, 0.509, 11.181], [8.193, 5.112, 11.204], [7.961, 10.393, 12.421], [5.341, 3.475, 5.962], [5.634, 10.004, 9.397], [7.002, 6.162, 10.964], [3.704, 10.429, 7.736], [3.813, 7.754, 8.189], [3.986, 9.881, 11.591], [10.509, 6.413, 10.569], [9.352, 4.511, 7.627], [2.787, 3.875, 6.323], [2.332, 5.583, 13.657], [4.206, 8.718, 5.843], [10.294, 4.116, 13.381], [10.299, 9.922, 9.405], [7.566, 1.301, 13.176], [5.713, 8.853, 16.6], [6.632, 9.885, 11.636], [7.197, 1.58, 5.683], [5.563, 8.164, 13.891], [3.296, 4.254, 9.438], [7.237, 7.25, 12.119], [8.646, 0.603, 7.676], [3.739, 3.66, 10.856], [1.56, 3.396, 7.27], [2.054, 3.38, 8.816], [3.513, 7.336, 9.715], [2.556, 6.308, 15.1], [1.056, 7.406, 11.324], [3.143, 0.762, 11.384], [2.188, 8.034, 10.331], [7.62, 7.162, 7.982], [9.89, 1.242, 5.44], [4.726, 0.668, 8.766], [5.307, 9.35, 10.848], [3.523, 1.573, 12.725], [8.622, 8.436, 7.979], [0.156, 10.142, 10.97], [7.181, 6.824, 9.498], [3.812, 1.295, 9.955], [5.67, 3.32, 12.698], [9.582, 4.357, 9.223], [0.354, 4.46, 6.991], [0.259, 8.732, 11.77], [4.675, 0.869, 5.506], [4.265, 4.461, 6.675], [9.294, 0.286, 11.612], [3.661, 10.243, 6.111], [2.996, 5.807, 9.786], [8.454, 5.859, 7.398], [1.657, 6.624, 12.606], [5.608, 1.663, 7.843], [5.612, 5.393, 11.132], [6.298, 7.531, 7.095], [8.584, 4.88, 18.747], [7.359, 2.154, 23.558], [11.084, 2.126, 19.871], [5.921, 2.153, 22.032], [1.493, 6.066, 16.961], [0.676, 5.648, 22.028], [7.033, 10.902, 21.745], [9.804, 5.647, 23.496], [4.507, 7.408, 21.552], [0.671, 2.152, 22.029], [7.835, 7.112, 14.751], [5.919, 9.154, 22.037], [4.505, 10.906, 21.549], [8.506, 10.901, 23.13], [9.766, 3.893, 21.544], [2.237, 7.693, 19.502], [8.509, 7.4, 23.13], [8.51, 3.898, 23.128], [0.675, 4.365, 17.486], [3.751, 5.131, 13.041], [4.548, 9.158, 23.51], [5.1, 1.877, 13.944], [5.218, 6.066, 15.856], [9.759, 7.403, 21.545], [4.632, 10.859, 19.406], [7.912, 0.483, 19.347], [2.107, 9.153, 23.557], [6.676, 5.701, 20.028], [3.256, 7.403, 23.134], [6.935, 3.776, 19.366], [7.042, 3.901, 21.736], [1.855, 10.506, 17.255], [0.66, 7.602, 18.083], [10.277, 3.851, 19.162], [1.793, 3.9, 21.737], [7.365, 5.649, 23.557], [5.985, 4.274, 15.948], [6.103, 1.9, 19.885], [0.685, 9.004, 15.75], [3.258, 3.9, 23.131], [4.514, 3.126, 15.228], [3.323, 9.309, 19.425], [1.786, 7.402, 21.744], [6.344, 9.653, 19.848], [1.784, 10.904, 21.743], [9.779, 8.776, 17.299], [3.254, 10.904, 23.134], [9.8, 9.152, 23.5], [9.677, 10.35, 18.479], [4.416, 7.777, 15.485], [4.549, 2.153, 23.506], [4.514, 3.899, 21.548], [8.546, 6.58, 19.82], [7.034, 7.403, 21.746], [2.113, 5.65, 23.557], [0.67, 9.153, 22.03], [5.925, 5.65, 22.033], [8.513, 2.429, 19.22], [5.893, 3.794, 17.772], [0.853, 9.136, 20.023], [9.756, 10.903, 21.543], [10.674, 5.704, 19.976], [2.807, 8.178, 16.91], [7.36, 9.152, 23.56], [3.076, 1.504, 19.415], [2.728, 6.088, 18.463], [2.107, 2.156, 23.558], [4.776, 0.539, 17.392], [1.482, 10.937, 19.228], [8.419, 7.819, 18.389], [4.553, 5.651, 23.502], [9.799, 2.147, 23.502], [9.43, 5.432, 13.888], [8.122, 9.237, 13.529], [5.918, 10.383, 16.625], [8.933, 0.889, 15.335], [2.103, 9.409, 16.194], [8.004, 4.978, 15.927], [8.812, 6.009, 15.208], [5.906, 0.387, 15.185], [7.218, 0.194, 17.419], [9.47, 2.832, 13.893], [7.153, 2.759, 14.969], [9.912, 6.651, 16.039], [3.086, 9.644, 15.06], [8.328, 1.905, 14.477]]}, "run_times": ["melt and quench of 2 cells with the learned potential PET-MAD, 64 runs (158 atoms): 2,179 to 6,415 s each on 4 vCPUs (AMD EPYC, Intel Xeon).", "r²SCAN relaxation, 128 runs (158 atoms): 103 to 735 s each on 16 vCPUs (AMD EPYC, Intel Xeon).", "HSE06 single point, 4 runs (158 atoms): 361 to 470 s each on 16 vCPUs (AMD EPYC)."]}